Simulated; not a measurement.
{"formula": "Na2CdCl4", "space_group": "Pbam", "property": "surface energy and band edges", "of": {"face": "(0 1 0)", "terminations": ["Na, with Cl at 0.26 Å beneath it as cut", "Cl, with Cd at 0.52 Å beneath it as cut"]}, "method": {"name": "r²SCAN on a slab, with HSE06 for the band edges that are marked so", "program": "dft", "known_error": "In our tests on ten faces, ionisation energies were on average 0.4 eV off in HSE06 and 0.8 in r²SCAN, and up to 1.1 and 1.7 too low (MgO), and seven faces' affinities 0.3 and 0.4 eV off on average, and up to 0.9 and 1.2; the surface energy is untested."}, "notes": ["The band edges are the crystal's own, and leave out the face's states in the gap, which either side may hold.", "The cut breaks 10.9 Na–Cl (2.90 to 3.47 Å) and 3.6 Cd–Cl (2.59 Å) bonds per nm², for the two new faces together.", "The slab's two sides differ, so its energy and stress are their means, and any pair of numbers is in the order of the terminations.", "The slab is bare and stoichiometric. A learned potential (PET-OMat) chose its cut and starting positions, from which r²SCAN relaxed it, with its middle held. A reconstruction may have been missed.", "The remaining notes are on the crystal's structure and ground state.", "The gap of a halide in r²SCAN is typically 25 to 35% too narrow, by our tests."], "caution": "The crystal's structure or ground state is in some doubt; see the notes after the results.", "structure": {"cell": {"a": 7.002, "b": 11.986, "c": 3.928}, "sites": [["Na", "4g", 0.0877, 0.3178, 0], ["Cd", "2b", 0, 0, 0.5], ["Cl", "4g", 0.2478, 0.0434, 0], ["Cl", "4h", 0.1254, 0.7964, 0.5]], "relaxed_in": "r²SCAN", "starting_structure": "a calculated one from the Materials Project", "slab": {"atoms": 28, "thickness_A": 24.0, "surface_cell": {"a": 3.93, "b": 7.0, "gamma": 90.0}}}, "values": {"mean_surface_energy_J_per_m2": 0.25, "ionisation_energy_eV": [7.57, 7.77], "electron_affinity_eV": [3.18, 3.38], "ionisation_energy_hse06_eV": [8.12, 8.31], "electron_affinity_hse06_eV": [3.0, 3.2], "filled_surface_states_above_valence_top_eV": 0.37, "mean_tensile_surface_stress_averaged_over_directions_N_per_m": 0.2, "outer_atoms_move_out_from_slab_middle_A": [{"Na": -0.53}, {"Cl": 0.13}]}, "ground_state": {"method": "r²SCAN", "program": "dft", "energy_above_hull_meV_per_atom": 5, "magnetic_order": "none"}, "notes_on_the_results": {"notes": ["Another cut of this face gives 0.27 J/m².", "The remaining notes are on the crystal's structure and ground state.", "Learned potentials relaxed some other structures of this formula and put them higher, and DFT didn't calculate them, so one may still be lower."]}, "run_times": {"this_property": ["The learned potential PET-OMat, first guess at the structure, which DFT may not use (14 atoms): 10 s on 4 vCPUs (Intel Xeon).", "The learned potential PET-OMat, screening and relaxations of candidate slabs, 3 runs (at most 128 atoms): from 49 s (1 face) to 6.1 min (12 faces) on 16 vCPUs, summing to 7.8 min.", "r²SCAN single point, 6 runs (cell with vacuum): from 6 s (28 atoms, 18 k-points) to 31 s (42 atoms, 12 k-points) on 16 vCPUs, summing to 1.9 min.", "r²SCAN single point, 10 runs: from 6 s (14 atoms, 54 k-points) to 2.2 min (56 atoms, 6 k-points, cell with vacuum) on 4 vCPUs, summing to 5.7 min.", "r²SCAN relaxation in a fixed cell, 6 runs (cell with vacuum): from 7 s (28 atoms, 15 k-points, 2 steps) to 62 s (42 atoms, 10 k-points, 6 steps) on 16 vCPUs, summing to 2.8 min.", "r²SCAN relaxation in a fixed cell, 2 runs (cell with vacuum): 49 s (14 atoms, 15 k-points, 4 steps) and 1.7 min (56 atoms, 4 k-points, 5 steps) on 4 vCPUs (Intel Xeon).", "r²SCAN single point with band energies, 4 runs (cell with vacuum): from 49 s (28 atoms, 18 k-points, bands at 26 k-points) to 1.7 min (42 atoms, 12 k-points, bands at 21 k-points) on 16 vCPUs, summing to 4.2 min.", "r²SCAN single point with band energies, 2 runs (14 atoms, bands at 1 k-point): 11 s (20 k-points) and 18 s (30 k-points) on 4 vCPUs (Intel Xeon).", "HSE06 single point with band energies (14 atoms, 20 k-points, bands at 3 k-points): 19 s on 16 vCPUs (Intel Xeon).", "HSE06 single point, 4 runs (cell with vacuum): from 28 s (14 atoms, 8 k-points) to 2.4 min (56 atoms, 2 k-points) on 16 vCPUs (Intel Xeon), summing to 4.3 min.", "Together these used 6.3 vCPU-hours.", "These runs were for 4 cuts of its faces together."]}}